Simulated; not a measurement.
{"material": "A free film of tetragonal (P4₂/nmc) HfO2 with (101) faces, 6 layers of cations thick, at its crystal's own lattice, with 2 × (H2O taken up) on each face of the cell, doped with 1 × (2 Y for Hf and 1 O vacancy) in the cell", "series": ["A free film of tetragonal (P4₂/nmc) HfO2 with (101) faces, 6 layers of cations thick, at its crystal's own lattice, with both faces ended alike, doped with 1 × (2 Y for Hf and 1 O vacancy) in the cell. What changes is the ending.", "A free film of HfO2, 6 layers of cations thick, with 4 in each, at its crystal's own lattice, with 2 × (H2O taken up) on each face of the cell, doped with 1 × (2 Y for Hf and 1 O vacancy) in the cell. What changes is the phase and its face.", "A free film of tetragonal (P4₂/nmc) HfO2 with (101) faces, 6 layers of cations thick, at its crystal's own lattice, with 2 × (H2O taken up) on each face of the cell, doped with 1 × (a dopant's neutral group) in the cell. What changes is the dopant.", "A free film of a compound in the phase tetragonal (P4₂/nmc) with (101) faces, 6 layers of cations thick, at its crystal's own lattice, with 2 × (H2O taken up) on each face of the cell, doped with 1 × (2 Y for the host's cation and 1 O vacancy) in the cell. What changes is the compound."], "method": "Plane-wave PAW DFT in VASP 6.6.1, with static nuclei and a 600 eV cutoff, on a neutral periodic film of Hf22Y2O51H8 with 14 Å of vacuum and a dipole correction. It was cut from the crystal's r²SCAN+rVV10 structure (indexed on a cell of 3.565, 3.565 and 5.157 Å at 90.0°, 90.0° and 90.0°), with a face of 7.131 × 7.212 Å at 60.4°. Energies are on a 1×2 k-mesh that is shifted off Γ. Levels are on a 2×2 one with Γ, which can miss a band's edge, and so are HSE06's energies, as differences from r²SCAN+rVV10's. One-shot HSE06 is HSE06's energy and levels on r²SCAN+rVV10's orbitals, without self-consistency. There is no vibrational energy, substrate or electrode. The cell has 24 cation sites, 4 in each layer, so the dopants aren't dilute. At each depth the learned potential PET-MAD, with an electrostatic term of ours, searched their sites and surroundings, from the undoped film's r²SCAN+rVV10 structure. The dopants stay in the named layers of cations, or for an anion beside them, and anything that only balances their charge may lie about a layer further. The middle is only 2 layers under a face's, so it isn't the bulk. It is both central layers, which dopants may share, so the sign of the vacuum's step there can depend on which the search took. The faces' water and hydroxyls start as in the undoped film. Their protons may move, and their O may be replaced or taken, but they weren't otherwise searched again. A vacancy is the undoped film's site that ends empty, so one at an adsorbed water's or hydroxyl's place means that this has filled the vacancy in the lattice. r²SCAN+rVV10 relaxed the lowest few, with every atom free and steps from PET-MAD, and the other functionals' values are single points on the lowest that keeps the phase, or failing that the lowest. For the solution energy the undoped film takes up 2 cations of bixbyite Y2O3 and gives off 2 cations of monoclinic HfO2. By our own mark, a doped film keeps its phase if the bonds of the half of its cations that lie furthest from the dopants are, as vectors, within 0.16 Å of the undoped film's on average.", "known_errors": ["r²SCAN+rVV10's segregation energies, against 4 estimated from annealed surfaces (Y in ZrO2 and Al2O3, Ca in MgO and Mg in Al2O3): 143% off on average (our mark is 50%), and 3 are too large in size; 4 of 4 have the right sign. This missed our marks. Their trends across dopants, and the solution energies, are unchecked.", "The crystals' ionisation energies in HSE06, one-shot or self-consistent, against 9 from photoemission on oxides and GaN: 7% off on average (our mark is 10%), and 3 are too large in size; the changes between them are 71% off (mark 50%), and 24 of 27 go the right way. This missed our marks.", "A search with twice the effort, from another seed, found a lower form, by over 0.05 eV a cell, in 3 of 35 of the dopants' depths that keep their phase. The largest gain was 1.05 eV a cell, or 70% of their mean solution energy.", "With hydrogen on the faces, the levels depend on which of several nearly tied arrangements is lowest. In 33 of our first 94 watered films with several forms, those within 0.1 eV of each other differed by over 0.5 eV in the vacuum's step, and by up to 1.9 eV, or 30% of an ionisation energy.", "In PBEsol, Quantum ESPRESSO's energies for each area differ from VASP's by 1.1% on average, in 82 of our bare films.", "On average over the 348 of our bare HfO2 films that had both, one-shot HSE06 differs from self-consistent HSE06 by 0.3% in the energy for each area, +0.05 eV (+0.6%) in the ionisation energy and +0.13 eV (+2.5%) in the gap.", "Another code, our DFT code, with its own PAW files, puts the polar, antipolar and tetragonal crystals' r²SCAN+rVV10 energies over the monoclinic's within 2.1 meV per cation of VASP's, and within 3.5%.", "A dopant's own empty level may be further off. One-shot gaps are wider than self-consistent ones by 10% in TiO2, 32% in CeO2, and within 5% of them in our other compounds that had both.", "A doped film often has several nearly tied forms, and which is lowest can change the vacuum's step by 1 eV, or as much as its whole size."], "doubts": ["Some of these results are doubtful; see the notes after them."], "thickness_at_the_crystal's_density_nm": 1.76, "segregation_energy_eV_per_Y": {"about": "The film's energy with the dopants there, over that with them in its middle.", "in the top layer": {"r²SCAN+rVV10": -0.433, "r²SCAN": -0.424, "PBEsol": -0.258, "LDA": -0.183, "one-shot HSE06": -0.397, "methods_agree_on_the_sign": "yes"}, "in the second layer": {"r²SCAN+rVV10": -0.001, "r²SCAN": 0.002, "PBEsol": 0.035, "LDA": 0.097, "one-shot HSE06": 0.01, "methods_agree_on_the_sign": "too close to tell"}}, "about_the_edges": "Against the vacuum beside each face. The film's own edges are its last filled and first empty levels, wherever in the film they lie.", "the_undoped_film's_own_edges_eV": {"r²SCAN+rVV10": {"top": {"ionisation_energy": 6.85, "electron_affinity": 2.13}, "bottom": {"ionisation_energy": 6.93, "electron_affinity": 2.21}, "gap": 4.72}, "one-shot HSE06": {"top": {"ionisation_energy": 7.64, "electron_affinity": 1.65}, "bottom": {"ionisation_energy": 7.72, "electron_affinity": 1.73}, "gap": 5.99}}, "about_the_sites": "Coordinations are Hoppe's effective ones, with their weighted bond lengths, and charges are Bader's. A vacancy's place is the undoped film's O site that is left over when the others are paired with the doped film's anions. Those often move so that two or more sites share the vacancy, and another of them, a few Å away, could then as well have been given.", "with_the_dopants": {"in the top layer": {"search": "PET-MAD relaxed 1331 starts, of which 223 left the phase, and r²SCAN+rVV10 relaxed 7. Of PET-MAD's starts, 10 came from the forms that like dopants or hosts take. The others ended +0.00 (out of the phase), +0.00 (out of the phase), +0.11 (out of the phase), +0.15 (out of the phase), +0.29 (out of the phase) and +0.37 (out of the phase) eV from this one.", "r²SCAN+rVV10_change_in_the_bonds_far_from_them_A": 0.22, "that_change_in_each_layer_from_the_top_A": [0.51, 0.5, 0.47, 0.36, 0.19, 0.08], "solution_energy_eV_per_Y": {"r²SCAN+rVV10": -0.814, "r²SCAN": -0.796, "PBEsol": -0.656, "LDA": -0.663, "one-shot HSE06": -0.774, "methods_agree_on_the_sign": "yes"}, "change_from_the_undoped_film_in_the_top's_vacuum_over_the_bottom's_eV": {"r²SCAN+rVV10": -3.15, "r²SCAN": -3.16, "PBEsol": -2.9, "LDA": -2.9}, "the_film's_own_edges_eV": {"r²SCAN+rVV10": {"top": {"ionisation_energy": 3.69, "electron_affinity": 0.92}, "bottom": {"ionisation_energy": 6.93, "electron_affinity": 4.15}, "gap": 2.77}, "one-shot HSE06": {"top": {"ionisation_energy": 4.49, "electron_affinity": 0.89}, "bottom": {"ionisation_energy": 7.73, "electron_affinity": 4.12}, "gap": 3.61}}, "r²SCAN+rVV10_sites": [{"what": "Y", "depth_under_the_top_layer_A": 0.09, "coordination": 6.7, "bond_A": 2.314, "bader_charge_e": 2.26}, {"what": "Y", "depth_under_the_top_layer_A": -0.06, "distances_to_those_before_A": [3.56], "coordination": 6.6, "bond_A": 2.291, "bader_charge_e": 2.26}, {"what": "O vacancy", "depth_under_the_top_layer_A": -1.89, "distances_to_those_before_A": [2.04, 3.71]}]}, "in the second layer": {"search": "PET-MAD relaxed 1298 starts, of which 193 left the phase, and r²SCAN+rVV10 relaxed 4. Of PET-MAD's starts, 8 came from the forms that like dopants or hosts take. The others ended +0.01, +0.07 (out of the phase) and +0.11 eV from this one.", "r²SCAN+rVV10_change_in_the_bonds_far_from_them_A": 0.03, "that_change_in_each_layer_from_the_top_A": [0.51, 0.47, 0.14, 0.04, 0.02, 0.01], "solution_energy_eV_per_Y": {"r²SCAN+rVV10": -0.382, "r²SCAN": -0.37, "PBEsol": -0.364, "LDA": -0.383, "one-shot HSE06": -0.366, "methods_agree_on_the_sign": "yes"}, "change_from_the_undoped_film_in_the_top's_vacuum_over_the_bottom's_eV": {"r²SCAN+rVV10": -1.29, "r²SCAN": -1.3, "PBEsol": -1.14, "LDA": -1.1}, "the_film's_own_edges_eV": {"r²SCAN+rVV10": {"top": {"ionisation_energy": 5.55, "electron_affinity": 1.42}, "bottom": {"ionisation_energy": 6.92, "electron_affinity": 2.79}, "gap": 4.14}, "one-shot HSE06": {"top": {"ionisation_energy": 6.34, "electron_affinity": 1.08}, "bottom": {"ionisation_energy": 7.72, "electron_affinity": 2.45}, "gap": 5.26}}, "r²SCAN+rVV10_sites": [{"what": "Y", "depth_under_the_top_layer_A": 2.92, "coordination": 7.7, "bond_A": 2.337, "bader_charge_e": 2.26}, {"what": "Y", "depth_under_the_top_layer_A": 2.9, "distances_to_those_before_A": [3.54], "coordination": 7.4, "bond_A": 2.329, "bader_charge_e": 2.26}, {"what": "O vacancy", "depth_under_the_top_layer_A": 0.98, "distances_to_those_before_A": [3.61, 4.1]}]}, "in the middle": {"search": "PET-MAD relaxed 917 starts, of which 235 left the phase, and r²SCAN+rVV10 relaxed 4. Of PET-MAD's starts, 12 came from the forms that like dopants or hosts take. The others ended -0.15 (out of the phase), +0.21 and +0.22 eV from this one.", "r²SCAN+rVV10_change_in_the_bonds_far_from_them_A": 0.14, "that_change_in_each_layer_from_the_top_A": [0.17, 0.42, 0.49, 0.22, 0.1, 0.05], "solution_energy_eV_per_Y": {"r²SCAN+rVV10": -0.381, "r²SCAN": -0.372, "PBEsol": -0.398, "LDA": -0.48, "one-shot HSE06": -0.376, "methods_agree_on_the_sign": "yes"}, "change_from_the_undoped_film_in_the_top's_vacuum_over_the_bottom's_eV": {"r²SCAN+rVV10": -0.89, "r²SCAN": -0.89, "PBEsol": -0.79, "LDA": -0.77}, "the_film's_own_edges_eV": {"r²SCAN+rVV10": {"top": {"ionisation_energy": 5.97, "electron_affinity": 2.1}, "bottom": {"ionisation_energy": 6.94, "electron_affinity": 3.07}, "gap": 3.87}, "one-shot HSE06": {"top": {"ionisation_energy": 6.75, "electron_affinity": 1.61}, "bottom": {"ionisation_energy": 7.72, "electron_affinity": 2.58}, "gap": 5.14}}, "r²SCAN+rVV10_sites": [{"what": "Y", "depth_under_the_top_layer_A": 8.85, "coordination": 7.7, "bond_A": 2.336, "bader_charge_e": 2.26}, {"what": "Y", "depth_under_the_top_layer_A": 5.78, "distances_to_those_before_A": [3.71], "coordination": 7.5, "bond_A": 2.33, "bader_charge_e": 2.26}, {"what": "O vacancy", "depth_under_the_top_layer_A": 5.08, "distances_to_those_before_A": [4.24, 4.06]}]}}, "r²SCAN+rVV10_structure_with_the_dopants_in_the_top_layer": {"cell_A": [[7.131, 0.0, 0.0], [3.565, 6.269, 0.0], [0.0, 0.0, 34.4]], "fractional_positions": {"H": "0.8506 0.0683 0.7965; 0.0905 0.2473 0.7734; 0.5401 0.3505 0.7728; 0.1224 0.8041 0.7679; 0.0006 0.5183 0.2391; 0.9670 0.0092 0.2337; 0.6661 0.0656 0.2127; 0.1266 0.2386 0.2035", "O": "0.9609 0.0638 0.7800; 0.1699 0.6925 0.7479; 0.1070 0.2858 0.7472; 0.5697 0.3167 0.7457; 0.5842 0.7628 0.7377; 0.7809 0.9581 0.7005; 0.2121 0.9634 0.6962; 0.7712 0.4063 0.6934; 0.2937 0.4384 0.6862; 0.4660 0.6747 0.6536; 0.9151 0.6163 0.6535; 0.4486 0.0730 0.6442; 0.9069 0.1028 0.6437; 0.1204 0.7365 0.6094; 0.0805 0.2794 0.6092; 0.5439 0.3617 0.6062; 0.6909 0.7123 0.5948; 0.7970 0.0022 0.5711; 0.2764 0.9269 0.5705; 0.2437 0.4163 0.5611; 0.7912 0.3897 0.5483; 0.4638 0.0521 0.5231; 0.4051 0.6000 0.5223; 0.8886 0.6959 0.5181; 0.0471 0.0127 0.5098; 0.1422 0.3218 0.4857; 0.6243 0.2407 0.4843; 0.5919 0.7253 0.4749; 0.1373 0.7056 0.4573; 0.8127 0.3632 0.4366; 0.7477 0.9160 0.4362; 0.2349 0.0111 0.4325; 0.3915 0.3252 0.4232; 0.4928 0.6333 0.3994; 0.9651 0.5569 0.3971; 0.9375 0.0402 0.3892; 0.4843 0.0168 0.3708; 0.1603 0.6768 0.3515; 0.0972 0.2270 0.3502; 0.5823 0.3193 0.3460; 0.7367 0.6397 0.3372; 0.8464 0.9458 0.3121; 0.3081 0.8650 0.3120; 0.2717 0.3666 0.3009; 0.8399 0.3288 0.2851; 0.5088 0.9920 0.2692; 0.4510 0.5487 0.2653; 0.9171 0.6518 0.2561; 0.1089 0.9357 0.2481; 0.1517 0.2936 0.2271; 0.7195 0.1482 0.2258", "Hf": "0.9154 0.1232 0.7202; 0.4360 0.6224 0.7108; 0.7583 0.4421 0.6294; 0.2277 0.9538 0.6294; 0.2505 0.4239 0.6269; 0.7738 0.9131 0.6268; 0.0939 0.7628 0.5459; 0.5696 0.2744 0.5434; 0.1167 0.2244 0.5404; 0.5968 0.7319 0.5380; 0.4402 0.0783 0.4599; 0.9176 0.5885 0.4560; 0.4623 0.5366 0.4536; 0.9423 0.0440 0.4524; 0.7884 0.3874 0.3735; 0.2641 0.9018 0.3710; 0.8087 0.8555 0.3665; 0.2903 0.3562 0.3653; 0.1429 0.7019 0.2882; 0.6373 0.6747 0.2821; 0.6105 0.2197 0.2813; 0.1677 0.1544 0.2799", "Y": "0.9301 0.6126 0.7168; 0.4324 0.1013 0.7125"}}, "notes_on_the_results": {"doubts": ["No film that was relaxed with the dopants in the top layer keeps its phase: the bonds far from them change by 0.22 Å. So the values there, and the segregation energies that count from them, include that rearrangement of the film, and depend on the search.", "PET-MAD hasn't shown that the film with the dopants in the second layer returns to its phase with the host's own atoms put back, so its values may include a lasting rearrangement of the host.", "The film with the dopants in the middle is only metastable. Another, in which the bonds far from them change by 0.19 Å, lies 0.15 eV a cell lower in r²SCAN+rVV10. No barrier towards the lower film was calculated, so this one may only rest on a shoulder on the way there.", "The undoped film may have such a lower form too, whether or not its own record has found one, so this doesn't show that the dopants cause it."]}, "run_times": ["a crystal's r²SCAN+rVV10 relaxation in VASP, with steps from PET-MAD, 6 runs (12 atoms): 264 to 519 s each on 8 vCPUs (AMD EPYC).", "a search of the faces with the learned potential PET-MAD, 4 runs (72 to 84 atoms): 217 to 603 s each on 16 vCPUs (AMD EPYC).", "a film's r²SCAN+rVV10 relaxation in VASP, with steps from PET-MAD, 26 runs (72 to 84 atoms): 669 to 2,454 s each on 16 vCPUs (AMD EPYC, Intel Xeon).", "a crystal's r²SCAN+rVV10 relaxation in VASP, with steps from PET-MAD, 3 runs (12 to 24 atoms): 415 to 482 s each on 16 vCPUs (AMD EPYC).", "a search of the dopants' sites with the learned potential PET-MAD, 16 runs (83 atoms): 421 to 1,249 s each on 32 vCPUs (AMD EPYC, Intel Xeon).", "a search of the dopants' sites with the learned potential PET-MAD, 9 runs (83 atoms): 36 to 253 s each on 8 vCPUs (AMD EPYC, Intel Xeon).", "a film's single points in VASP, in r²SCAN+rVV10, r²SCAN, PBEsol and the LDA, with Bader's charges by critic2, 4 runs (83 to 84 atoms): 1,771 to 2,300 s each on 16 vCPUs (AMD EPYC, Intel Xeon).", "a film's one-shot HSE06 single point in VASP, after one in r²SCAN+rVV10, 4 runs (83 to 84 atoms): 1,003 to 1,480 s each on 32 vCPUs (AMD EPYC, Intel Xeon).", "a crystal's single points in VASP, in r²SCAN+rVV10, r²SCAN, PBEsol and the LDA, with Bader's charges by critic2 (12 atoms): 244 s on 8 vCPUs (AMD EPYC).", "a crystal's one-shot HSE06 single point in VASP, after one in r²SCAN+rVV10, 2 runs (12 atoms): 135 to 234 s each on 8 vCPUs (AMD EPYC).", "a crystal's r²SCAN+rVV10 relaxation in VASP, with steps from PET-MAD (40 atoms): 1,171 s on 32 vCPUs (AMD EPYC).", "a crystal's single points in VASP, in r²SCAN+rVV10, r²SCAN, PBEsol and the LDA, with Bader's charges by critic2 (40 atoms): 1,337 s on 32 vCPUs (AMD EPYC).", "a crystal's one-shot HSE06 single point in VASP, after one in r²SCAN+rVV10 (40 atoms): 751 s on 16 vCPUs (AMD EPYC).", "a crystal's single points in VASP, in r²SCAN+rVV10, r²SCAN, PBEsol and the LDA, with Bader's charges by critic2 (12 atoms): 176 s on 16 vCPUs (AMD EPYC)."]}